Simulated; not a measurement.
{"formula": "AuSiAs", "space_group": "C2", "property": "band gap under pressure", "method": {"name": "r²SCAN, from cells of slightly less and more volume with the shape and atoms relaxed, at 0 K", "program": "dft", "known_error": "In our tests of r²SCAN on nine mostly stiff crystals without moments, the gap's dE/d ln V was on average 1.0 eV from the measured one and its dE/dP 7 meV per GPa, though a soft crystal's error per GPa can be many times that."}, "notes": ["The slopes leave out spin–orbit coupling, which can change them."], "caution": "The crystal's structure or ground state is in some doubt; see the notes after the results.", "values": {"gap_slope_with_pressure_meV_per_GPa": 25.3, "gap_slope_with_log_volume_eV": -1.84, "least_direct_gap_slope_with_log_volume_eV": 1.24, "hydrostatic_bulk_modulus_GPa": 72.5}, "structure": {"cell": {"a": 7.409, "b": 6.152, "c": 6.238, "beta": 119.1}, "sites": [["Au", "4c", 0.2497, 0, 0.2624], ["Si", "4c", 0.1812, 0.8664, 0.5776], ["As", "4c", 0.1881, 0.618, 0.0882]], "relaxed_in": "r²SCAN", "starting_structure": "a guess, made by putting other elements into another crystal's structure, and relaxing or resizing it with learned potentials"}, "ground_state": {"method": "r²SCAN", "program": "dft", "energy_above_hull_meV_per_atom": 46, "band_gap_eV": 0.6, "band_gap_with_spin_orbit_eV": 0.58, "magnetic_order": "none"}, "notes_on_the_results": {"notes": ["With 2% less and more volume (steps of 0.02 in ln V), and the shape and atoms relaxed, the pressure changes by +1.50 and −1.40 GPa, which is a bulk modulus of 72.5 GPa. Each 1% of volume changes a by 0.68%, b by 0.08% and c by 0.15%, and the angles too.", "The r²SCAN gap changes by +37 meV when squeezed and by −36 meV when stretched, so dE/d ln V is −1.84 eV and dE/dP is 25.3 meV per GPa.", "The least direct gap changes by −24 meV when squeezed and by +25 meV when stretched, so its dE/d ln V is 1.24 eV and its dE/dP is −17.2 meV per GPa.", "The remaining notes are on the crystal's structure and ground state.", "The crystal lies 46 meV per atom above another structure of this formula, one from our own calculations in space group Cc.", "At its size, the gap in r²SCAN is typically 20 to 40% too narrow, by our tests, and can be under half the real one."]}, "run_times": {"this_property": ["r²SCAN relaxation in a fixed cell, 7 runs (6 atoms, 300 k-points): from 11 s (3 steps) to 19 s (5 steps) on 16 vCPUs (AMD EPYC), summing to 1.8 min.", "r²SCAN single point with band energies, 3 runs (6 atoms, 175 k-points, bands at 66 k-points): 17 to 19 s each on 4 vCPUs (AMD EPYC), summing to 54 s.", "Together these used 33 vCPU-minutes."]}}